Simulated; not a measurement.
{"formula": "Ba2AuIn3Sn4", "space_group": "P-4m2", "property": "electric field gradients and quadrupole couplings", "method": {"name": "r²SCAN", "program": "dft", "known_error": "These runs use's own PAW data, which differ from the ground state's."}, "notes": ["The gradients are for atoms at rest. Vzz is the tensor's principal value of largest size. A coupling is the size of eQVzz/h, for the isotope's tabulated quadrupole moment Q (Stone, IAEA, INDC(NDS)-0833, 2021). A site's number counts its element's sites in the structure's order.", "Spin–orbit coupling is left out, which can move the gradients at and beside Au, In and Sn. In our tests it moved some heavy elements' by next to nothing, and Bi's in Bi₂Se₃ by over half.", "The remaining notes are on the crystal's structure and ground state.", "r²SCAN puts grey tin, the reference for Sn, about 0.1 eV per atom too far below white tin, the metal (against the real difference in Mehl et al., arXiv:2010.07168). So a metal's formation energy can be about 0.1 eV too high for each Sn atom, as our fit to measured intermetallics also finds, with a wide scatter. That changes its energy above the hull only where elemental Sn is a competing phase."], "structure": {"cell": {"a": 5.172, "c": 11.279}, "sites": [["Ba", "2g", 0, 0.5, 0.2356], ["Au", "1a", 0, 0, 0], ["In", "1b", 0.5, 0.5, 0], ["In", "2g", 0, 0.5, 0.6299], ["Sn", "1c", 0.5, 0.5, 0.5], ["Sn", "1d", 0, 0, 0.5], ["Sn", "2g", 0, 0.5, 0.8812]], "relaxed_in": "r²SCAN", "starting_structure": "a calculated one from the Alexandria database"}, "values": {"sites": {"Ba": {"Vzz_1e21_V_per_m2": -1.79, "asymmetry": 0.54, "isotope": "137Ba", "quadrupole_coupling_size_MHz": 10.2, "highest_NQR_line_MHz": 5.36}, "Au": {"Vzz_1e21_V_per_m2": -5.28, "asymmetry": 0.0, "Vzz_axis": "along c", "isotope": "197Au", "quadrupole_coupling_size_MHz": 69.9, "highest_NQR_line_MHz": 34.9}, "In1": {"Vzz_1e21_V_per_m2": -9.72, "asymmetry": 0.0, "isotope": "115In", "quadrupole_coupling_size_MHz": 181, "highest_NQR_line_MHz": 30.2}, "In2": {"Vzz_1e21_V_per_m2": -4.76, "asymmetry": 0.2, "isotope": "115In", "quadrupole_coupling_size_MHz": 88.9, "highest_NQR_line_MHz": 14.8}, "Sn1": {"Vzz_1e21_V_per_m2": -14.0, "asymmetry": 0.0}, "Sn2": {"Vzz_1e21_V_per_m2": -15.3, "asymmetry": 0.0}, "Sn3": {"Vzz_1e21_V_per_m2": -3.74, "asymmetry": 0.13}}}, "ground_state": {"method": "r²SCAN", "program": "dft", "energy_above_hull_meV_per_atom": 64, "magnetic_order": "none"}, "notes_on_the_results": {"notes": ["By Löwdin's projections in the DFT code, Au's d orbitals hold 9.70 electrons, and dxy + dx²−y² − (dxz + dyz)/2 − dz² is −0.01, with z along the axis of Vzz. These counts move charge from anions to cations, so they compare only between sites with like neighbours, and to about 0.03 electron. A positive imbalance makes Vzz more positive, but uneven p orbitals, which aren't counted, often outweigh it.", "The gradient at Au is less sure than the known error says. Those of linear gold(I) were 11 to 38% too small, and those of square-planar gold(III) up to 1.9 mm/s off, most of all where the measured one is near zero.", "At Ba, In1, In2, Sn1, Sn2 and Sn3, a coarser mesh of k-points may change the gradient by up to a quarter, or by 0.04 × 10²¹ V/m² where it is small."]}, "run_times": {"this_property": ["r²SCAN single point with electric field gradients (10 atoms, 1,210 k-points): 2.7 min on 4 vCPUs (Intel Xeon).", "r²SCAN single point with electric field gradients on a coarser k-mesh as a check (10 atoms, 576 k-points): 70 s on 4 vCPUs (Intel Xeon).", "r²SCAN single point (10 atoms, 294 k-points): 1.9 min on 4 vCPUs (Intel Xeon).", "Together these used 23 vCPU-minutes."]}}